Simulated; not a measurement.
{"formula": "MgCdSe2", "space_group": "R3m", "property": "point defect", "of": {"defect": "Se on Cd's site"}, "method": {"name": "HSE06 supercell at one k-point, with the atoms held where r²SCAN+rVV10 left them after a search in PBEsol, and corrected for its size", "program": "VASP 6.6.1, with our DFT code for the band gap and the permittivities, and pydefect 0.10.1 for the correction"}, "notes": ["Charges from +4 to −2 were calculated, in a supercell of 48 atoms whose images lie 11.3 Å apart. There, at one mean-value k-point, away from Γ, VASP relaxed 29 defect structures with PBEsol, and then, with r²SCAN+rVV10, the best at each charge that the defect held. A relaxation stops, often at its first step in the second functional, once it is predicted to gain under 4 meV more in the first or 8 meV in the second, and that gain is counted. One that runs out of steps may have up to 50 meV left. The size correction (after Kumagai and Oba) uses a static permittivity of 7.9 to 8.1 by axis.", "Only the nearest neighbours are listed, so longer bonds may be left out.", "The remaining notes are on the crystal's structure and ground state.", "The gap in r²SCAN+rVV10 is typically 20 to 30% too narrow, by our tests."], "caution": "Some of these results are doubtful; see the notes after them.", "values": {"host_band_gap_eV": 2.31, "stable_charges": [2, 1, 0, -2], "transition_levels": [{"charges": "+2/+1", "above_valence_band_eV": 0.28, "below_conduction_band_eV": 2.03}, {"charges": "+1/0", "above_valence_band_eV": 0.58, "below_conduction_band_eV": 1.73}, {"charges": "0/-2", "above_valence_band_eV": 1.83, "below_conduction_band_eV": 0.47}]}, "structure": {"cell": {"a": 4.256, "c": 20.802}, "sites": [["Mg", "3a", 0, 0, 0], ["Cd", "3a", 0, 0, 0.4979], ["Se", "3a", 0, 0, 0.3709], ["Se", "3a", 0, 0, 0.8768]], "relaxed_in": "r²SCAN+rVV10", "starting_structure": "a calculated one from the Alexandria database"}, "ground_state": {"method": "r²SCAN+rVV10", "program": "our DFT code", "energy_above_hull_meV_per_atom": 15, "magnetic_order": "none"}, "notes_on_the_results": {"notes": ["VASP then ran HSE06 on five of the defect's structures and on the perfect cell, with the atoms held. Those are the states that were stable in r²SCAN or might become so, and the hybrid hasn't tested any other charge. The valence-band top is the perfect cell's highest level, moved by r²SCAN's step from its k-point to the true top, and the gap of 2.3 eV is HSE06's by our DFT code.", "As the Fermi level rises through the gap, the defect's charge goes from +2 to +1, then 0, then −2. (+2/+1) lies 0.28 eV above the valence-band top and 2.03 eV below the conduction-band bottom. (+1/0) lies 0.58 eV above the valence-band top and 1.73 eV below the conduction-band bottom. (0/−2) lies 1.83 eV above the valence-band top and 0.47 eV below the conduction-band bottom. It takes more than one electron at once (negative U), and there the charge −1 lies 0.17 eV higher.", "Counting from the valence-band top, the study from r²SCAN+rVV10's energies, in the same gap, has (+2/+1) at 0.25 eV; (+1/0) at 0.63 eV; (0/−2) at 1.76 eV.", "At a charge of +2, it has 4 Se at 2.54 to 2.70 Å, where Cd had 4 Se at 2.64 Å. At a charge of +1, with one unpaired electron and 86% of the atoms' spin on two Se, it has 4 Se at 2.53 to 3.05 Å, where Cd had 4 Se at 2.64 Å, and lies 0.6 Å off the site. At a charge of 0, it has 3 Se at 2.56 to 2.61 Å, where Cd had 4 Se at 2.64 Å (of which 1 Se is now 3.55 Å away), and lies 0.9 Å off the site. At a charge of −2, it has 2 Se at 2.46 to 2.98 Å and 2 Mg at 2.64 Å, where Cd had 4 Se at 2.64 Å (of which 2 Se are now 3.62 Å away), and lies 1.8 Å off the site, and one Se atom has moved 1.1 Å away from the defect's site.", "That near the valence-band top, and at so high a charge, (+2/+1) may not lie in the gap at all, given the error of the correction for the cell's size.", "Another form of this crystal is 1 meV per atom lower, so this one may be unstable to a distortion that this supercell can't hold."], "on_the_method": {"known_error": "This sort of defect wasn't checked systematically, but donors' levels deeper than 0.1 eV were 0.3 eV from measured ones on average, and anion vacancies' 0.5 eV."}}, "run_times": {"this_property": ["Our DFT code, r²SCAN single point, 2 runs (4 atoms): 6 s (108 k-points) and 9 s (392 k-points) on 4 vCPUs (AMD EPYC).", "Our DFT code, r²SCAN single point with band energies, 3 runs (4 atoms): from 6 s (108 k-points, bands at 3 k-points) to 9 s (108 k-points, bands at 68 k-points) on 4 vCPUs, summing to 21 s.", "Our DFT code, HSE06 single point (4 atoms, 108 k-points): 11 s on 16 vCPUs (Intel Xeon).", "Our DFT code, r²SCAN DFPT Γ-point phonons, permittivity and Born charges with their ground state (4 atoms, 196 k-points, further k-points of its own for the field's response): 69 s on 4 vCPUs (Intel Xeon).", "pydefect, finite-size charge corrections, 31 runs: 1 to 3 s each on 4 vCPUs, summing to 72 s.", "Its runs, timed or not, include those on the perfect crystal, and the semilocal search for the defect's structures."]}}